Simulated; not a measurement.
{"formula": "K2TeO3", "space_group": "P-3", "property": "point defect", "of": {"defect": "F on O's site"}, "method": {"name": "r²SCAN supercell at one k-point, searched from several starting structures in PBEsol, corrected for its size, and set against HSE06's band edges", "program": "VASP 6.6.1, with our DFT code for the band edges and the permittivity, and pydefect 0.10.1 for the correction"}, "notes": ["Charges from +1 to −1 were calculated, in a supercell of 72 atoms whose images lie 10.9 Å apart. There, at one mean-value k-point, away from Γ, VASP relaxed twelve defect structures with PBEsol, and then, with r²SCAN, the best at each charge that the defect held. A relaxation stops, often at its first step in the second functional, once it is predicted to gain under 4 meV more in the first or 8 meV in the second, and that gain is counted. One that runs out of steps may have up to 50 meV left. The size correction (after Kumagai and Oba) uses a static permittivity of 5.6 to 7.1 by axis.", "The remaining notes are on the crystal's structure and ground state.", "The gap in r²SCAN is typically 20 to 30% too narrow, by our tests."], "caution": "Some of these results are doubtful; see the notes after them.", "structure": {"cell": {"a": 6.293, "c": 7.045}, "sites": [["K", "1a", 0, 0, 0], ["K", "1b", 0, 0, 0.5], ["K", "2d", "1/3", "2/3", 0.1211], ["Te", "2d", "1/3", "2/3", 0.6419], ["O", "6g", 0.1058, 0.3792, 0.7635]], "relaxed_in": "r²SCAN", "starting_structure": "a measured one from the Crystallography Open Database"}, "values": {"host_band_gap_eV": 4.76, "stable_charges": [1, -1], "transition_levels": [{"charges": "+1/-1", "above_valence_band_eV": 3.04, "below_conduction_band_eV": 1.71}], "formation_energy_with_fermi_level_at_valence_band_top_eV": {"+1": -1.52, "0": 1.65, "-1": 4.57}, "formation_energy_with_fermi_level_in_mid_gap_eV": 0.86, "growth_for_these_energies": {"favours_the_defect": "most", "chemical_potentials_from_elements_at_0_K_eV": {"F": -3.63, "O": -1.79}, "in_equilibrium_with": ["elemental Te", "solid K₂Te₂O₅ from the Materials Project", "solid KF from the Materials Project"]}, "capture_of_a_carrier": {"charge_before": -1, "captures": "hole", "zero_phonon_line_eV": 2.92, "relaxation_energy_eV": 0.78, "mean_phonon_energy_meV": 52, "huang_rhys_factor": null, "classical_barrier_to_nonradiative_capture_eV": 1.46, "emission_peak_if_radiative_eV": 2.14, "emission_width_at_300_K_eV": 0.54}}, "ground_state": {"method": "r²SCAN", "program": "our DFT code", "energy_above_hull_meV_per_atom": 0, "magnetic_order": "none"}, "notes_on_the_results": {"notes": ["Aligned by the mean electrostatic potential, HSE06's valence-band top lies 0.59 eV below r²SCAN's, and its conduction-band bottom 0.28 eV above r²SCAN's, whose gap is 3.89 eV with the supercell's settings. These values leave out spin–orbit coupling, which hardly changes the ground state's gap. Unless it is said below, a deep level stays put while those edges move, so its depth changes by that edge's shift.", "The level (+1/−1) takes more than one electron at once (negative U), and there the charge 0 lies 0.12 eV higher.", "At a charge of +1, it has 1 Te at 2.17 Å and 4 K at 2.75 to 2.87 Å, where O had 1 Te at 1.86 Å and 4 K at 2.71 to 3.01 Å, and one O atom has moved 1.4 Å towards the defect's site. At a charge of −1, it has 1 Te at 2.40 Å, 4 K at 2.49 to 2.99 Å and 1 O at 2.89 Å, where O had 1 Te at 1.86 Å, 3 K at 2.71 to 2.83 Å and 1 O at 2.86 Å, and lies 0.5 Å off the site, and one O atom has moved 1.9 Å towards the defect's site.", "At a charge of −1 the defect can capture a hole from the valence-band top, which frees 2.92 eV. The atoms then move, by 5.5 amu^½ Å in mass-weighted distance, and give 0.78 eV to phonons, so the emission peaks at 2.14 eV. Of that relaxation, 0.20 eV is the correction for the cell's size, mostly for the ions' polarisation beyond it. The motion and its forces are only those within the cell. By the forces that set off that motion, the phonons' mean energy is 52 meV, and so the Huang–Rhys factor is 15. That makes the band 0.47 eV wide at half its height in the cold, and 0.54 eV at 300 K. The two states' parabolas cross 1.5 eV up, which is the classical barrier to capture without light. Any error in HSE06's gap passes into these energies. This capture is at the level (0/−1), 2.92 eV above the valence-band top and 1.84 eV below the conduction-band bottom. That isn't among the levels above, since the state at a charge of 0 misses being stable by 0.12 eV where it comes nearest. In that state, with one unpaired electron and 85% of the atoms' spin on one Te and two O, it has 1 Te at 2.36 Å and 4 K at 2.55 to 2.88 Å, where O had 1 Te at 1.86 Å and 3 K at 2.71 to 2.83 Å, and lies 0.4 Å off the site, and one O atom has moved 1.7 Å towards the defect's site. Stiff modes rule the phonons' mean energy, and far softer ones the atoms' motion, so that Huang–Rhys factor can't be trusted. The hole is taken from its band's edge, though by this method it first traps itself in this crystal, by 0.63 eV, which would lower the zero-phonon line by as much. In our tests in GaN, this method's emission peaks were 0.15 to 0.9 eV too low.", "F₂ and O₂ are taken as no richer than at 1000 K and 1 bar, and all else is at 0 K. With the Fermi level less than 1.52 eV above the valence-band top, or less than 0.19 eV below the conduction-band bottom, its energy is below zero, so it would form until it had pushed the Fermi level back. The supercell's shape and volume were held, and the strain around this F reaches its images, so the formation energies may be too high or too low.", "Only the nearest neighbours are listed, so longer bonds may be left out. HSE06 often makes so wide a gap too narrow, by a few tenths of an eV or, in the widest, by over 2 eV, so levels may lie further from one edge or both than is given, and one just inside the true gap may be missed. The edges' error also passes into the formation energies of charged states, and of those with a shallow or localised carrier.", "Another form of this crystal is 3 meV per atom lower, so this one may be unstable to a distortion that this supercell can't hold."], "on_the_method": {"known_error": "Twenty donors' levels were 0.15 eV from measured ones on average, but the seven deeper than 0.1 eV were 0.4 off and the worst 1.4; formation energies were 0.5 eV off for Schottky and Frenkel pairs, nearly all in halides, and a like calculation of neutral oxygen vacancies was 0.8 eV off."}}, "run_times": {"this_property": ["Our DFT code, r²SCAN single point (12 atoms, 4×4×4 k-mesh): 8 s on 4 vCPUs (AMD EPYC).", "Our DFT code, HSE06 single point with band energies (12 atoms, 3×3×3 k-mesh, bands at 3 k-points): 43 s on 16 vCPUs (AMD EPYC).", "Our DFT code, r²SCAN single point with band energies (12 atoms, 81 k-points, bands at 4 k-points): 9 s on 4 vCPUs (AMD EPYC).", "Our DFT code, r²SCAN DFPT Γ-point phonons, permittivity and Born charges with their ground state (12 atoms, 4×4×4 k-mesh, further k-points of its own for the field's response): 24 s on 16 vCPUs (AMD EPYC).", "pydefect, finite-size charge corrections, 12 runs: 2 to 3 s each on 4 vCPUs (AMD EPYC), summing to 27 s.", "Its runs, timed or not, include those on the perfect crystal, and any on an element, but not those behind its hull of competing phases."]}}